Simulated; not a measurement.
{"pair": "N–N", "atomic_numbers": [7, 7], "series": ["Short-range repulsion between N and another atom", "Short-range repulsion between two atoms of one element"], "about": "The energy of two neutral atoms as they're pushed together, over that of the separate atoms in the same method. It sets how an ion scatters and slows in plasma etching, sputtering and implantation. Each value is that of the lowest electronic state found with the nuclei at rest. A real collision can be too fast to stay in that state, and can eject electrons, and in a solid the neighbours change the last few eV.", "method": "All-electron calculations in PySCF, spin-unrestricted, with scalar relativity (spin-free X2C), Gaussian nuclei, density fitting and no spin–orbit coupling. The basis is Dyall's uncontracted all-electron triple-zeta one, to which we added even-tempered diffuse functions, and d and f functions in its gaps. It has no counterpoise correction. Of the functionals, r²SCAN is the main one, and only ωB97M-V has a term for dispersion.", "search": "At each distance r²SCAN searched the spins and the numbers of filled σ, π, δ and φ orbitals, in the like double-zeta basis, with real orbitals and the symmetry C2v. It moved one electron at a time, tried the neighbouring distances' configurations and orbitals, and tried opposite spins on the two atoms. The other methods ranked up to twelve of its configurations within 2 eV of its lowest, in that basis. Its own lowest few and each of theirs were then run in the triple-zeta basis, where each method gives its lowest. They all start from r²SCAN's orbitals, so they can miss a state that it puts higher or lacks, as where Hartree–Fock would part the two spins further, or slide into another of the same symmetry. No solution's stability was tested, so one may be a saddle point, and too high. For each free atom, up to eight within 2 eV were run in every method. A d-block atom was also run from every high-spin filling of its s and d orbitals, and of their hybrids. Under about 100 eV, Hartree–Fock then made a like search of its own for the pair, and gives the lower of its two results. MP2 and CCSD(T) weren't run on that search's states.", "correlated_methods": "CCSD(T) is unrestricted MP2 in the triple-zeta basis, plus the difference between CCSD(T) and MP2 in the double-zeta one, without its highest empty orbitals. For the pair it's the lowest over the configurations that are lowest in r²SCAN, ωB97M-V or MP2. A run with an amplitude over 0.6 has broken down, and isn't counted, for the pair or for an atom. CCSD(T) also needs the same Hartree–Fock determinant in both bases. So under 100 eV it isn't given where a jump in the difference between their MP2 correlation energies suggests otherwise, as at about 0.2% of points. MP2 and CCSD(T) correlate all 14 electrons.", "formulas": "ZBL, Kr–C and Molière aren't calculations of this pair. They're the general screened Coulomb formulas that simulators of sputtering and implantation use, with the last two on Firsov's screening length, as in SDTrimSP's manual (Mutzke et al., report IPP 2019-02).", "numerical_checks": "A sample of 89 pairs was searched again, about twice as widely. Atoms with open d shells are the hardest to search, and there is one such atom in 39 of those pairs, and two in 14. Of the sample's 1845 distances, the second search was over 0.05 eV lower at 5 (at worst by 0.08 eV, for Mg–La at 2.2 Å, or 4% of its energy of 2.11 eV), and the first at 4 (at worst by 0.12 eV, for Br–Zr at 2 Å, or 7.1% of its energy of -1.67 eV). At 24 test geometries of 12 pairs, a much finer grid, exact integrals on the same density, and dropping fewer nearly dependent functions each moved r²SCAN's repulsion by at most 0.004 eV, and at most 0.7%.", "lab_check": "This sort of pair hasn't been checked against measurements, which we have only for pairs of noble gases. Pairs of noble gases missed our check against 26 curves of 14 pairs, which were fitted to the scattering of fast beams between 1954 and 1974, and mostly come from one review (Leonas, Sov. Phys. Usp. 15, 266 (1973)). At the middles of those curves, from 0.4 to 78 eV, r²SCAN's closest approach is off by a mean 5.4% (the mark was 5%, the signed mean is +3.7% and the worst 13%), CCSD(T)'s by 5.4% and the ZBL formula's by 9.7%. In its changes between pairs, of a mean 0.61 Å, r²SCAN is off by 21% (the mark was a third), with the right sign in 219 of the 222 over 0.1 Å.", "doubts": ["Some of these results are doubtful; see the notes after them."], "free_atoms_in_r²SCAN": {"N": {"spin": 3, "highest_filled_level_eV": -8.89}}, "energies_eV": [{"distance_Å": 0.05, "r²SCAN": 10182.2, "LDA": 10181.9, "PBE0": 10183.0, "ωB97M-V": 10183.0, "Hartree–Fock": 10186.7, "MP2": 10183.2, "CCSD(T)": 10183.5, "ZBL": 9961.8, "Kr–C": 10442.7, "Molière": 9944.1}, {"distance_Å": 0.07, "r²SCAN": 6524.9, "LDA": 6522.4, "PBE0": 6525.8, "ωB97M-V": 6526.3, "Hartree–Fock": 6530.9, "MP2": 6526.7, "CCSD(T)": 6527.0, "ZBL": 6316.6, "Kr–C": 6689.4, "Molière": 6361.6}, {"distance_Å": 0.1, "r²SCAN": 3922.3, "LDA": 3918.1, "PBE0": 3923.2, "ωB97M-V": 3924.0, "Hartree–Fock": 3929.0, "MP2": 3924.6, "CCSD(T)": 3924.9, "ZBL": 3753.1, "Kr–C": 4020.1, "Molière": 3830.5}, {"distance_Å": 0.125, "r²SCAN": 2768.8, "LDA": 2764.3, "PBE0": 2769.4, "ωB97M-V": 2770.2, "Hartree–Fock": 2774.9, "MP2": 2770.7, "CCSD(T)": 2771.0, "ZBL": 2645.8, "Kr–C": 2857.1, "Molière": 2728.0}, {"distance_Å": 0.15, "r²SCAN": 2035.1, "LDA": 2030.6, "PBE0": 2035.3, "ωB97M-V": 2036.0, "Hartree–Fock": 2040.3, "MP2": 2036.3, "CCSD(T)": 2036.6, "ZBL": 1956.4, "Kr–C": 2129.8, "Molière": 2036.9}, {"distance_Å": 0.2, "r²SCAN": 1193.3, "LDA": 1189.1, "PBE0": 1193.3, "ωB97M-V": 1193.8, "Hartree–Fock": 1196.9, "MP2": 1193.6, "CCSD(T)": 1193.9, "ZBL": 1172.9, "Kr–C": 1300.5, "Molière": 1246.6}, {"distance_Å": 0.25, "r²SCAN": 760.9, "LDA": 756.7, "PBE0": 760.6, "ωB97M-V": 761.1, "Hartree–Fock": 763.6, "MP2": 760.8, "CCSD(T)": 761.1, "ZBL": 761.2, "Kr–C": 862.3, "Molière": 829.6}, {"distance_Å": 0.3, "r²SCAN": 519.4, "LDA": 515.4, "PBE0": 519.0, "ωB97M-V": 519.5, "Hartree–Fock": 521.7, "MP2": 519.3, "CCSD(T)": 519.5, "ZBL": 520.5, "Kr–C": 603.6, "Molière": 584.8}, {"distance_Å": 0.35, "r²SCAN": 374.2, "LDA": 370.5, "PBE0": 373.8, "ωB97M-V": 374.2, "Hartree–Fock": 377.1, "MP2": 374.4, "CCSD(T)": 374.7, "ZBL": 369.5, "Kr–C": 438.9, "Molière": 430.1}, {"distance_Å": 0.4, "r²SCAN": 273.9, "LDA": 270.2, "PBE0": 273.7, "ωB97M-V": 274.0, "Hartree–Fock": 278.2, "MP2": 274.4, "CCSD(T)": 274.8, "ZBL": 270.1, "Kr–C": 328.3, "Molière": 326.9}, {"distance_Å": 0.45, "r²SCAN": 197.1, "LDA": 193.7, "PBE0": 196.7, "ωB97M-V": 196.9, "Hartree–Fock": 201.5, "MP2": 197.3, "CCSD(T)": 197.9, "ZBL": 202.1, "Kr–C": 251.0, "Molière": 254.8}, {"distance_Å": 0.5, "r²SCAN": 138.5, "LDA": 135.5, "PBE0": 138.2, "ωB97M-V": 138.3, "Hartree–Fock": 142.5, "MP2": 138.7, "CCSD(T)": 139.2, "ZBL": 154.2, "Kr–C": 195.3, "Molière": 202.7}, {"distance_Å": 0.6, "r²SCAN": 63.51, "LDA": 61.02, "PBE0": 63.17, "ωB97M-V": 63.17, "Hartree–Fock": 67.07, "MP2": 63.53, "CCSD(T)": 64.03, "ZBL": 94.08, "Kr–C": 123.2, "Molière": 134.3}, {"distance_Å": 0.7, "r²SCAN": 24.23, "LDA": 22.02, "PBE0": 23.91, "ωB97M-V": 23.8, "Hartree–Fock": 27.68, "MP2": 24.17, "CCSD(T)": 24.65, "ZBL": 60.28, "Kr–C": 81.15, "Molière": 92.84}, {"distance_Å": 0.8, "r²SCAN": 4.408, "LDA": 2.328, "PBE0": 4.096, "ωB97M-V": 3.926, "Hartree–Fock": 7.953, "MP2": 4.286, "CCSD(T)": 4.742, "ZBL": 40.1, "Kr–C": 55.24, "Molière": 66.12}, {"distance_Å": 0.9, "r²SCAN": -4.961, "LDA": -6.991, "PBE0": -5.259, "ωB97M-V": -5.459, "Hartree–Fock": -1.176, "MP2": -5.172, "CCSD(T)": -4.713, "ZBL": 27.46, "Kr–C": 38.63, "Molière": 48.08}, {"distance_Å": 1.0, "r²SCAN": -8.73, "LDA": -10.76, "PBE0": -8.999, "ωB97M-V": -9.212, "Hartree–Fock": -4.596, "MP2": -9.073, "CCSD(T)": -8.578, "ZBL": 19.25, "Kr–C": 27.62, "Molière": 35.49}], "closest_approach": {"about": "The turning point of a head-on collision with that energy in the centre-of-mass frame, by interpolating each method's energies.", "values": [{"energy_eV": 1, "distance_Å": {"r²SCAN": 0.828, "LDA": 0.81, "PBE0": 0.825, "ωB97M-V": 0.824, "Hartree–Fock": 0.866, "MP2": 0.827, "CCSD(T)": 0.831, "ZBL": 2.051, "Kr–C": 2.273, "Molière": 2.386}, "formulas'_errors_in_%_of_r²SCAN's_distance": {"ZBL": 147.7, "Kr–C": 174.5, "Molière": 188.2}, "of_the_methods_but_Hartree–Fock": {"spread_in_%_of_r²SCAN's_distance": 2.4, "against_ZBL": "all stop the atoms closer together"}}, {"energy_eV": 3, "distance_Å": {"r²SCAN": 0.811, "LDA": 0.795, "PBE0": 0.809, "ωB97M-V": 0.807, "Hartree–Fock": 0.843, "MP2": 0.81, "CCSD(T)": 0.814, "ZBL": 1.614, "Kr–C": 1.804, "Molière": 1.93}, "formulas'_errors_in_%_of_r²SCAN's_distance": {"ZBL": 99.0, "Kr–C": 122.5, "Molière": 138.0}, "of_the_methods_but_Hartree–Fock": {"spread_in_%_of_r²SCAN's_distance": 2.3, "against_ZBL": "all stop the atoms closer together"}}, {"energy_eV": 10, "distance_Å": {"r²SCAN": 0.763, "LDA": 0.752, "PBE0": 0.762, "ωB97M-V": 0.761, "Hartree–Fock": 0.785, "MP2": 0.763, "CCSD(T)": 0.766, "ZBL": 1.199, "Kr–C": 1.339, "Molière": 1.456}, "formulas'_errors_in_%_of_r²SCAN's_distance": {"ZBL": 57.1, "Kr–C": 75.4, "Molière": 90.7}, "of_the_methods_but_Hartree–Fock": {"spread_in_%_of_r²SCAN's_distance": 1.8, "against_ZBL": "all stop the atoms closer together"}}, {"energy_eV": 30, "distance_Å": {"r²SCAN": 0.68, "LDA": 0.673, "PBE0": 0.679, "ωB97M-V": 0.679, "Hartree–Fock": 0.692, "MP2": 0.68, "CCSD(T)": 0.682, "ZBL": 0.876, "Kr–C": 0.975, "Molière": 1.057}, "formulas'_errors_in_%_of_r²SCAN's_distance": {"ZBL": 28.8, "Kr–C": 43.3, "Molière": 55.4}, "of_the_methods_but_Hartree–Fock": {"spread_in_%_of_r²SCAN's_distance": 1.2, "against_ZBL": "all stop the atoms closer together"}}, {"energy_eV": 100, "distance_Å": {"r²SCAN": 0.543, "LDA": 0.54, "PBE0": 0.543, "ωB97M-V": 0.543, "Hartree–Fock": 0.548, "MP2": 0.543, "CCSD(T)": 0.544, "ZBL": 0.587, "Kr–C": 0.649, "Molière": 0.679}, "formulas'_errors_in_%_of_r²SCAN's_distance": {"ZBL": 8.0, "Kr–C": 19.4, "Molière": 25.0}, "of_the_methods_but_Hartree–Fock": {"spread_in_%_of_r²SCAN's_distance": 0.8, "against_ZBL": "all stop the atoms closer together"}}, {"energy_eV": 300, "distance_Å": {"r²SCAN": 0.3855, "LDA": 0.3836, "PBE0": 0.3854, "ωB97M-V": 0.3856, "Hartree–Fock": 0.3877, "MP2": 0.3858, "CCSD(T)": 0.386, "ZBL": 0.3828, "Kr–C": 0.4164, "Molière": 0.4167}, "formulas'_errors_in_%_of_r²SCAN's_distance": {"ZBL": -0.7, "Kr–C": 8.0, "Molière": 8.1}, "of_the_methods_but_Hartree–Fock": {"spread_in_%_of_r²SCAN's_distance": 0.6, "against_ZBL": "all stop the atoms farther apart"}}, {"energy_eV": 1000, "distance_Å": {"r²SCAN": 0.2187, "LDA": 0.2182, "PBE0": 0.2187, "ωB97M-V": 0.2187, "Hartree–Fock": 0.219, "MP2": 0.2187, "CCSD(T)": 0.2187, "ZBL": 0.2176, "Kr–C": 0.2311, "Molière": 0.226}, "formulas'_errors_in_%_of_r²SCAN's_distance": {"ZBL": -0.5, "Kr–C": 5.7, "Molière": 3.4}, "of_the_methods_but_Hartree–Fock": {"spread_in_%_of_r²SCAN's_distance": 0.2, "against_ZBL": "all stop the atoms farther apart"}}, {"energy_eV": 3000, "distance_Å": {"r²SCAN": 0.1189, "LDA": 0.1188, "PBE0": 0.1189, "ωB97M-V": 0.119, "Hartree–Fock": 0.1191, "MP2": 0.119, "CCSD(T)": 0.119, "ZBL": 0.1155, "Kr–C": 0.1212, "Molière": 0.1176}, "formulas'_errors_in_%_of_r²SCAN's_distance": {"ZBL": -2.8, "Kr–C": 1.9, "Molière": -1.1}, "of_the_methods_but_Hartree–Fock": {"spread_in_%_of_r²SCAN's_distance": 0.1, "against_ZBL": "all stop the atoms farther apart"}}]}, "momentum_transfer_cross_section": {"about": "The classical scattering integral of 1 − cos θ over the impact area, at that energy in the centre-of-mass frame, by our own quadrature. A calculated curve counts only where it's positive, so the pair's attraction is left out. The nuclear stopping is the energy that the moving atom loses to one at rest, integrated over the impact area, and so is that area times half its loss in a head-on collision. It's for the elements' mean masses, and leaves out electronic stopping.", "values": [{"energy_eV": 100, "area_Å²": {"r²SCAN": 1.1, "LDA": 1.09, "PBE0": 1.1, "ωB97M-V": 1.1, "Hartree–Fock": 1.13, "MP2": 1.11, "CCSD(T)": 1.11, "ZBL": 1.42, "Kr–C": 1.75, "Molière": 2.0}, "formulas'_errors_in_%_of_r²SCAN's_area": {"ZBL": 29.0, "Kr–C": 58.7, "Molière": 80.8}, "nuclear_stopping": {"N on N": {"energy_in_the_laboratory_eV": 200, "eV_Å²": {"r²SCAN": 110.0, "ZBL": 142.0}}}}, {"energy_eV": 300, "area_Å²": {"r²SCAN": 0.629, "LDA": 0.623, "PBE0": 0.628, "ωB97M-V": 0.629, "Hartree–Fock": 0.637, "MP2": 0.63, "CCSD(T)": 0.631, "ZBL": 0.643, "Kr–C": 0.775, "Molière": 0.814}, "formulas'_errors_in_%_of_r²SCAN's_area": {"ZBL": 2.2, "Kr–C": 23.2, "Molière": 29.3}, "nuclear_stopping": {"N on N": {"energy_in_the_laboratory_eV": 600, "eV_Å²": {"r²SCAN": 189.0, "ZBL": 193.0}}}}, {"energy_eV": 1000, "area_Å²": {"r²SCAN": 0.235, "LDA": 0.233, "PBE0": 0.235, "ωB97M-V": 0.235, "Hartree–Fock": 0.236, "MP2": 0.235, "CCSD(T)": 0.235, "ZBL": 0.23, "Kr–C": 0.266, "Molière": 0.26}, "formulas'_errors_in_%_of_r²SCAN's_area": {"ZBL": -2.0, "Kr–C": 13.3, "Molière": 10.8}, "nuclear_stopping": {"N on N": {"energy_in_the_laboratory_eV": 2000, "eV_Å²": {"r²SCAN": 235.0, "ZBL": 230.0}}}}, {"energy_eV": 3000, "area_Å²": {"r²SCAN": 0.0775, "LDA": 0.0773, "PBE0": 0.0775, "ωB97M-V": 0.0776, "Hartree–Fock": 0.0777, "MP2": 0.0776, "CCSD(T)": 0.0776, "ZBL": 0.0743, "Kr–C": 0.0831, "Molière": 0.0792}, "formulas'_errors_in_%_of_r²SCAN's_area": {"ZBL": -4.2, "Kr–C": 7.2, "Molière": 2.2}, "nuclear_stopping": {"N on N": {"energy_in_the_laboratory_eV": 6000, "eV_Å²": {"r²SCAN": 233.0, "ZBL": 223.0}}}}]}, "electronic_states": {"about": "In r²SCAN. The screening is the energy as a share of the bare nuclei's repulsion. The spin is the excess of electrons with one spin over those with the other, or 2S. Where S² is well over S(S + 1), the determinant mixes several spin states, and its spin needn't be the true ground state's. Other methods' spins are given where their lowest configuration's differs. A dipole is positive if the second atom's end is. The next configuration's energy is over the lowest's, and is given only where one that was run lies within 1 eV. It has to differ in its numbers of σ, π, δ or φ electrons, or of doubly filled orbitals.", "values": [{"distance_Å": 0.05, "screening": 0.722, "electrons": "9 σ, 5 π", "spin": 2, "S²": 2.02, "highest_filled_level_eV": -5.05, "spin_in_other_methods": {"LDA": 0, "ωB97M-V": 0, "MP2": 0, "CCSD(T)": 0}, "next_configuration_eV": 0.28, "starts_tried": 12}, {"distance_Å": 0.07, "screening": 0.647, "electrons": "10 σ, 4 π", "spin": 0, "S²": 0.0, "highest_filled_level_eV": -5.84, "next_configuration_eV": 0.98, "starts_tried": 8}, {"distance_Å": 0.1, "screening": 0.556, "electrons": "10 σ, 4 π", "spin": 0, "S²": 0.0, "highest_filled_level_eV": -6.18, "starts_tried": 7}, {"distance_Å": 0.125, "screening": 0.491, "electrons": "10 σ, 4 π", "spin": 0, "S²": 0.0, "highest_filled_level_eV": -5.43, "next_configuration_eV": 0.94, "starts_tried": 7}, {"distance_Å": 0.15, "screening": 0.433, "electrons": "10 σ, 4 π", "spin": 0, "S²": 0.0, "highest_filled_level_eV": -4.95, "next_configuration_eV": 0.6, "starts_tried": 7}, {"distance_Å": 0.2, "screening": 0.338, "electrons": "10 σ, 4 π", "spin": 0, "S²": 0.0, "highest_filled_level_eV": -4.41, "spin_in_other_methods": {"Hartree–Fock": 2}, "next_configuration_eV": 0.18, "starts_tried": 9}, {"distance_Å": 0.25, "screening": 0.27, "electrons": "9 σ, 5 π", "spin": 2, "S²": 2.0, "highest_filled_level_eV": -3.55, "spin_in_other_methods": {"LDA": 0, "PBE0": 0, "ωB97M-V": 0, "MP2": 0, "CCSD(T)": 0}, "next_configuration_eV": 0.05, "starts_tried": 9}, {"distance_Å": 0.3, "screening": 0.221, "electrons": "9 σ, 5 π", "spin": 2, "S²": 2.0, "highest_filled_level_eV": -3.46, "spin_in_other_methods": {"LDA": 0, "ωB97M-V": 0, "MP2": 0, "CCSD(T)": 0}, "next_configuration_eV": 0.14, "starts_tried": 12}, {"distance_Å": 0.35, "screening": 0.186, "electrons": "10 σ, 4 π", "spin": 0, "S²": 0.0, "highest_filled_level_eV": -3.41, "spin_in_other_methods": {"Hartree–Fock": 2}, "next_configuration_eV": 0.26, "starts_tried": 13}, {"distance_Å": 0.4, "screening": 0.155, "electrons": "10 σ, 4 π", "spin": 0, "S²": 0.0, "highest_filled_level_eV": -2.45, "spin_in_other_methods": {"Hartree–Fock": 2}, "next_configuration_eV": 0.96, "starts_tried": 8}, {"distance_Å": 0.45, "screening": 0.126, "electrons": "10 σ, 4 π", "spin": 0, "S²": 0.0, "highest_filled_level_eV": -3.85, "starts_tried": 6}, {"distance_Å": 0.5, "screening": 0.0982, "electrons": "10 σ, 4 π", "spin": 0, "S²": 0.0, "highest_filled_level_eV": -7.27, "starts_tried": 5}, {"distance_Å": 0.6, "screening": 0.054, "electrons": "10 σ, 4 π", "spin": 0, "S²": 0.0, "highest_filled_level_eV": -9.61, "starts_tried": 5}, {"distance_Å": 0.7, "screening": 0.024, "electrons": "10 σ, 4 π", "spin": 0, "S²": 0.0, "highest_filled_level_eV": -10.74, "starts_tried": 5}, {"distance_Å": 0.8, "screening": 0.005, "electrons": "10 σ, 4 π", "spin": 0, "S²": 0.0, "highest_filled_level_eV": -11.09, "starts_tried": 5}, {"distance_Å": 0.9, "screening": -0.00633, "electrons": "10 σ, 4 π", "spin": 0, "S²": 0.0, "highest_filled_level_eV": -10.97, "starts_tried": 5}, {"distance_Å": 1.0, "screening": -0.0124, "electrons": "10 σ, 4 π", "spin": 0, "S²": 0.0, "highest_filled_level_eV": -10.84, "starts_tried": 5}]}, "convergence_with_the_basis": [{"distance_Å": 0.125, "r²SCAN_eV": {"double_zeta": 2771.3, "triple_zeta": 2768.8, "quadruple_zeta": 2768.5}, "triple_over_quadruple_in_%": 0.0}, {"distance_Å": 0.4, "r²SCAN_eV": {"double_zeta": 278.5, "triple_zeta": 273.9, "quadruple_zeta": 273.8}, "triple_over_quadruple_in_%": 0.1}, {"distance_Å": 0.7, "r²SCAN_eV": {"double_zeta": 25.64, "triple_zeta": 24.23, "quadruple_zeta": 24.12}, "triple_over_quadruple_in_%": 0.5}, {"distance_Å": 0.8, "r²SCAN_eV": {"double_zeta": 5.328, "triple_zeta": 4.408, "quadruple_zeta": 4.325}, "triple_over_quadruple_in_%": 1.9}], "against_VASP": {"about": "How close VASP's PAW files can come. These are other runs than those above: r²SCAN without spin and with Fermi smearing of 0.3 eV, for the pair and its atoms, so that both codes treat spin and occupations alike. The values are free energies. VASP had its PBE-made files, a cubic box of 11 Å and the stated cutoff. Its error is against PySCF with all electrons, and includes those of its frozen cores, its overlapping spheres, its cutoff and its box, and that of PySCF's basis. The box's reached 3.5% in tests with Cs, at 3 eV. VASP's error is given as a percentage only where the all-electron repulsion is over 3 eV. A null is a run that didn't converge or finish, as VASP's may not where its spheres overlap far.", "values": [{"distance_Å": 0.45, "all_electrons_eV": 190.9, "VASP_eV": {"N at 400 eV": 202.2, "N_h_GW at 900 eV": 191.7}, "error_in_%": {"N at 400 eV": 5.9, "N_h_GW at 900 eV": 0.4}}, {"distance_Å": 0.5, "all_electrons_eV": 132.4, "VASP_eV": {"N at 400 eV": 142.6, "N_h_GW at 900 eV": 133.5}, "error_in_%": {"N at 400 eV": 7.7, "N_h_GW at 900 eV": 0.8}}, {"distance_Å": 0.6, "all_electrons_eV": 57.37, "VASP_eV": {"N at 400 eV": 65.67, "N_h_GW at 900 eV": 58.05}, "error_in_%": {"N at 400 eV": 14.5, "N_h_GW at 900 eV": 1.2}}, {"distance_Å": 0.7, "all_electrons_eV": 18.08, "VASP_eV": {"N at 400 eV": 23.85, "N_h_GW at 900 eV": 18.28}, "error_in_%": {"N at 400 eV": 31.9, "N_h_GW at 900 eV": 1.1}}, {"distance_Å": 0.8, "all_electrons_eV": -1.737, "VASP_eV": {"N at 400 eV": 1.726, "N_h_GW at 900 eV": -1.716}}, {"distance_Å": 0.9, "all_electrons_eV": -11.11, "VASP_eV": {"N at 400 eV": -9.326, "N_h_GW at 900 eV": -11.11}}, {"distance_Å": 1.0, "all_electrons_eV": -14.87, "VASP_eV": {"N at 400 eV": -14.12, "N_h_GW at 900 eV": -14.87}}, {"distance_Å": 1.1, "all_electrons_eV": -15.69, "VASP_eV": {"N at 400 eV": -15.43, "N_h_GW at 900 eV": -15.69}}, {"distance_Å": 1.2, "all_electrons_eV": -15.02, "VASP_eV": {"N at 400 eV": -14.94, "N_h_GW at 900 eV": -15.01}}, {"distance_Å": 1.3, "all_electrons_eV": -13.65, "VASP_eV": {"N at 400 eV": -13.63, "N_h_GW at 900 eV": -13.65}}, {"distance_Å": 1.4, "all_electrons_eV": -12.04, "VASP_eV": {"N at 400 eV": -12.03, "N_h_GW at 900 eV": -12.03}}, {"distance_Å": 1.5, "all_electrons_eV": -10.4, "VASP_eV": {"N at 400 eV": -10.39, "N_h_GW at 900 eV": -10.39}}, {"distance_Å": 1.6, "all_electrons_eV": -8.847, "VASP_eV": {"N at 400 eV": -8.843, "N_h_GW at 900 eV": -8.844}}]}, "notes_on_the_results": {"doubts": ["At 0.3 Å a coupled-cluster amplitude is over 0.25, so one determinant describes the pair poorly, and MP2 and CCSD(T) are less sure there."]}, "run_times": ["a free atom's levels in PySCF, in r²SCAN and then Hartree–Fock, to choose its frozen core (1 atoms): 2 s on 16 vCPUs (AMD EPYC).", "all-electron runs of a free atom in PySCF: a search of its configurations in r²SCAN, and then LDA, PBE0, ωB97M-V, Hartree–Fock, MP2 and CCSD(T) (1 atoms): 9 s on 16 vCPUs (AMD EPYC).", "all-electron runs of the pair at each distance in PySCF: a search of its configurations in r²SCAN, and then LDA, PBE0, ωB97M-V, Hartree–Fock, MP2 and CCSD(T) (2 atoms): 398 s on 16 vCPUs (AMD EPYC).", "a search of the pair's configurations, in all-electron Hartree–Fock in PySCF (2 atoms): 12 s on 16 vCPUs (AMD EPYC).", "all-electron r²SCAN single points without spin in PySCF, of the pair and its atoms (2 atoms): 18 s on 16 vCPUs (AMD EPYC)."]}